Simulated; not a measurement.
{"formula": "La3SbS5Cl2", "space_group": "Cc", "property": "orbital make-up of the electronic states", "method": {"name": "r²SCAN+rVV10, with Löwdin's projections of the states", "program": "our DFT code", "known_error": "In our tests on 61 crystals, our DFT code and VASP agreed within 0.05 eV on a centre and 1 point on a share nine times in ten, but another choice of orbitals often changes a share by 10 to 60% of itself, and typically moves a centre by 0.1 eV, or by 0.3 for an early metal's d and 0.7 for a metal's p."}, "notes": ["Our DFT code projects the states on free atoms' orbitals, made orthogonal by Löwdin's method, and our own script averages over energy, so counts and shares are approximate.", "A shell's centre is the mean energy of the middle 80% of its filled states, over all its element's atoms, and its marks are the means around their 10% and 90% points. Its count includes its share of the bonds, so a formally empty shell has one too.", "Energies are from the valence-band top, and states are counted down to −12 eV, or −17 for La 5d, Sb 5s, Sb 5p, S 3p and Cl 3p. A shell may have gaps between its marks, so its centre is a mean and needn't be a level. Weight in a distant band can pull a mark far out, and the centre too.", "The shares of the highest filled and the lowest empty state are means over any states that are degenerate with them. Those within 0.3 eV can differ, since a flatter band nearby can outweigh that state.", "The rest of the states lies in shells that aren't named, such as most elements' outer s, or in no orbital, as between the atoms. Most metals' empty p shells aren't projected on, so their neighbours' counts and shares take in part of that weight.", "The d shell of La is wide enough to take in part of the neighbours' states, so its weight in the filled states can be too high.", "The f shell of La is empty in the free atom, so its count is mixed in from other states, and its weight in the filled states depends much on the projection.", "r²SCAN puts the empty f levels of La too low, so their share of the lowest empty states can be too high.", "These states are calculated without spin–orbit coupling, which would split Sb 5p.", "The remaining notes are on the crystal's structure and ground state.", "The gap in r²SCAN+rVV10 is typically 20 to 30% too narrow, by our tests."], "values": {"filled_shells": {"La 5d": {"electrons_per_atom": 1.7, "centre_eV": null, "lower_mark_eV": null, "upper_mark_eV": -0.9}, "La 4f": {"electrons_per_atom": 0.2, "centre_eV": -1.42, "lower_mark_eV": -4.2, "upper_mark_eV": -0.3}, "Sb 5s": {"electrons_per_atom": 1.7, "centre_eV": -8.26, "lower_mark_eV": -13.2, "upper_mark_eV": -1.1}, "Sb 5p": {"electrons_per_atom": 2.5, "centre_eV": null, "lower_mark_eV": null, "upper_mark_eV": -1.1}, "S 3p": {"electrons_per_atom": 4.7, "centre_eV": -1.79, "lower_mark_eV": -4.2, "upper_mark_eV": -0.5}, "Cl 3p": {"electrons_per_atom": 5.5, "centre_eV": -2.78, "lower_mark_eV": -3.7, "upper_mark_eV": -1.5}}, "shares_within_0.3_eV_of_the_valence_band_top_percent": {"S 3p": 75, "Sb 5p": 6, "Sb 5s": 6, "La 5d": 5, "La 4f": 3, "Cl 3p": 2, "the rest": 3}, "shares_within_0.3_eV_of_the_conduction_band_bottom_percent": {"Sb 5p": 27, "La 5d": 23, "S 3p": 19, "La 4f": 17, "Sb 5s": 3, "Cl 3p": 1, "the rest": 10}, "shares_of_the_highest_filled_state_percent": {"S 3p": 78, "Sb 5p": 5, "Sb 5s": 5, "La 4f": 4, "La 5d": 4, "Cl 3p": 2, "the rest": 3}, "shares_of_the_lowest_empty_state_percent": {"La 5d": 31, "Sb 5p": 20, "S 3p": 17, "La 4f": 14, "Sb 5s": 7, "the rest": 11}}, "structure": {"cell": {"a": 22.211, "b": 7.111, "c": 7.134, "beta": 98.98}, "sites": [["La", "4a", 0, 0.2019, 0], ["La", "4a", 0.1536, 0.2105, 0.6552], ["La", "4a", 0.2977, 0.2147, 0.1434], ["Sb", "4a", 0.4528, 0.1927, 0.9296], ["S", "4a", 0.0333, 0.4285, 0.6766], ["S", "4a", 0.073, 0.0561, 0.3334], ["S", "4a", 0.228, 0.0507, 0.4016], ["S", "4a", 0.3829, 0.0609, 0.4787], ["S", "4a", 0.4168, 0.4247, 0.1403], ["Cl", "4a", 0.1627, 0.3865, 0.0283], ["Cl", "4a", 0.2845, 0.3915, 0.7709]], "relaxed_in": "r²SCAN+rVV10", "starting_structure": "a calculated one from the Open Quantum Materials Database"}, "ground_state": {"method": "r²SCAN+rVV10", "program": "our DFT code", "energy_above_hull_meV_per_atom": 0, "magnetic_order": "none"}, "notes_on_the_results": {"notes": ["Part of La 5d lies far down, among the s bands, which pull its lower mark down to −12.0 eV, and can pull its centre too, which comes out at −3.43 eV, so neither is given as a value.", "Part of Sb 5p lies far down, among the s bands, which pull its lower mark down to −12.1 eV, and can pull its centre too, which comes out at −4.28 eV, so neither is given as a value."]}, "run_times": {"this_property": ["Our DFT code, r²SCAN+rVV10 single point with density of states (22 atoms, 4×4×4 k-mesh, 8×8×8 k-mesh for the density of states): 4.1 min on 16 vCPUs (Intel Xeon)."]}}